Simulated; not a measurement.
{"step": "CH3CHCHC* → CH3CCHC* + H*", "face": "Ni(111)", "about": "Part of a network of reactions for the thermal atomic layer deposition of Ni on itself. The slab was cut from the crystal at rev-vdW-DF2's lattice (a = 3.497 Å), and is 6.1 Å thick, with its lowest 50% of atoms held. It's a magnet in rev-vdW-DF2, with up to 0.7 μB on an atom, and the learned potentials that proposed its structures take no spin. In rev-vdW-DF2's tests of this slab with Cl, CO and an adatom, a finer k-mesh than the energies' moved an energy of adsorption by up to 0.01 eV (0.8%), a wider cell (where the site was the same) by 0.007 eV (0.4%), and more held layers by 0.01 eV (0.6%), where the percentages are of those energies' mean size. r²SCAN+rVV10 makes the clean slab a stronger magnet than rev-vdW-DF2 does (0.81 μB an atom against 0.65), and can stand apart on it: counted from CH₄ and H₂, it puts a C atom 0.48 eV higher, against at most 0.13 on the pure metals without spin.", "method": "Plane-wave PAW DFT in our DFT code. rev-vdW-DF2 made the structures and vibrations, from starts that learned potentials proposed, and r²SCAN+rVV10, optB88-vdW and RPBE are single points on those structures. optB88-vdW is close kin to rev-vdW-DF2, so their agreement shows little, and RPBE has no dispersion, so it binds large fragments too weakly. A star marks what is adsorbed. Each fragment is alone in its cell on a clean face, where a film that grows is crowded and rough. Energies are electronic, with no zero-point energy unless they say so. The slab is Ni64, with its lowest 32 atoms held, in a cell of 0.85 nm² by 22.5 Å, with a dipole correction. Its k-mesh is 2×2 shifted for structures and 3×3 shifted for energies, which are extrapolated from a Gaussian smearing of 0.2 eV. Each energy had a search for lower electronic states. rev-vdW-DF2's also tested for a magnet, and the other methods have spin only where it found one. Wavenumbers are with the slab held still, so by the reduced mass the stretch of a bond to one of its atoms is too low, by up to about half where that atom is much the lighter. Reactants and products are each at their lowest found, and apart, from runs that aren't among those timed here. Atoms count as bonded within 1.22 times the sum of their covalent radii plus 0.1 Å, and hollows of different stacking aren't told apart.", "search": "The learned potential PET-MAD began 18 scans and 40 guesses with the bonds half made, and refined the lowest, which it also tried at 24 other places. Another learned potential climbed from 32 copies of the lowest tops. DFT tried 4 of the lowest paths, and a lower one may exist. Moves between sites and conformers are taken to be faster than the step. One calculator jumped between all these structures, which is the likely cause of any warning on its trajectory's energy.", "known_errors": ["Against 15 barriers of small molecules on Ru, Rh, Ir and NiAl, derived from measurements (three are those of functionals that match molecular beams, one of them RPBE), the mean absolute error was 0.41 eV (46% of the mean size) in rev-vdW-DF2, 0.50 (55%) in r²SCAN+rVV10, 0.35 (39%) in optB88-vdW and 0.16 (18%) in RPBE. On average rev-vdW-DF2 put the 7 from the gas 0.56 eV (77%) too low, the 5 splittings on the surface 0.29 eV (31%) too low and the 3 recombinations 0.28 eV (22%) too high. In rev-vdW-DF2, 29 differences between them of over 0.2 eV (0.87 on average) were 58% off, and 86% had the right sign. So rev-vdW-DF2 missed our pass mark (0.2 eV and 25%, with differences under 50% off and 85% right in sign). RPBE met it. Trends between faces are barely tested. No measured case had a halogen, a precursor or a large ligand, or was on Mo or a silicide.", "A random 162 steps were searched again on PET-MAD alone, about three times as hard and from another seed. In rev-vdW-DF2 its top was over 0.1 eV lower (about 14% of a typical barrier) in 24, and that much higher in 11. Only 10 of the lower ones were converged saddles that lead to the products, and those were at most 0.5 eV lower.", "As a test of the program alone, VASP made r²SCAN+rVV10 single points on the same structures for 1099 steps of smaller fragments without spin. Its barriers differed from our DFT code's by a mean 0.004 eV (0.6% of their mean size), and by at most 0.03."], "outcome": "The top is a saddle that was converged on DFT's forces, with a negative curvature along its mode. DFT relaxations from its two sides gave the structures before and after it. Those could stop at 0.05 eV/Å, so either may be a shelf and no true minimum.", "top_above_the_reactants_eV": {"rev-vdW-DF2": 0.56, "r²SCAN+rVV10": 0.47, "optB88-vdW": 0.67, "RPBE": 0.72, "range": "0.25 eV, 41% of their mean size (0.20 eV without RPBE)"}, "reaction_energy_eV": {"rev-vdW-DF2": 0.01, "r²SCAN+rVV10": -0.07, "optB88-vdW": 0.1, "RPBE": 0.2, "range": "0.27 eV, of values near zero (0.17 eV without RPBE)", "signs": "differ"}, "rates": {"about": "By transition-state theory, at kT/h over the highest in free energy of the top and the two sides, with no tunnelling, diffusion or count of equivalent paths. Where two fragments meet, a constant is per site, and is to be multiplied by both coverages. The adsorbate's atoms vibrate harmonically on a rigid slab, with imaginary modes and those under 50 cm⁻¹ raised to that, which understates the entropy of what is loosely bound.", "°C": [200, 300, 400], "forward": {"rev-vdW-DF2_zero_point_change_to_the_top_eV": -0.15, "rev-vdW-DF2_prefactor_over_the_top_at_300_°C_per_s": "1.7e+13", "log10_rate_constant_per_s": {"rev-vdW-DF2": [8.8, 9.6, 10.2], "r²SCAN+rVV10": [9.8, 10.4, 10.9], "optB88-vdW": [7.7, 8.7, 9.5], "RPBE": [7.2, 8.3, 9.1], "range": [2.6, 2.1, 1.8], "range_without_RPBE": [2.1, 1.7, 1.4]}}, "backward": {"rev-vdW-DF2_zero_point_change_to_the_top_eV": -0.02, "rev-vdW-DF2_prefactor_over_the_top_at_300_°C_per_s": "1.6e+13", "log10_rate_constant_per_s": {"rev-vdW-DF2": [7.5, 8.6, 9.3], "r²SCAN+rVV10": [7.6, 8.6, 9.4], "optB88-vdW": [7.4, 8.5, 9.2], "RPBE": [7.9, 8.9, 9.5], "range": [0.5, 0.4, 0.3], "range_without_RPBE": [0.2, 0.1, 0.2]}}}, "in_rev-vdW-DF2": {"apart": {"CH3CHCHC*": "C to 3 Ni; C to 1 Ni (×2)", "CH3CCHC*": "C to 3 Ni (×2); C to 1 Ni", "H*": "H to 3 Ni"}, "along_the_path": {"before": {"eV_against_the_top_on_the_structures_mesh": -0.55, "parting_C4–H5_Å": 1.1, "bonded": "C to 3 Ni; C to 1 Ni (×2)"}, "top": {"eV_against_the_top_on_the_structures_mesh": 0.0, "parting_C4–H5_Å": 1.64, "bonded": "C to 3 Ni; C to 1 Ni; C to 2 Ni; H to 1 Ni"}, "after": {"eV_against_the_top_on_the_structures_mesh": -0.55, "parting_C4–H5_Å": 2.81, "bonded": "C to 3 Ni (×2); C to 1 Ni; H to 3 Ni"}}, "at_the_top": {"bonds_to_the_slab_Å": {"C1–Ni(s)": [1.81, 1.83, 1.92], "C2–Ni(s)": [2.1], "C4–Ni(s)": [1.91, 2.31], "H5–Ni(s)": [1.52]}, "own_bonds_Å": {"C1–C2": 1.42, "C2–H3": 1.1, "C2–C4": 1.43, "C4–C6": 1.51, "C6–H7": 1.1, "C6–H8": 1.1, "C6–H9": 1.1}, "bader_charge_e": -0.61, "bader_charges_e": {"C1": -0.44, "C2": -0.07, "H3": 0.06, "C4": -0.21, "H5": -0.05, "C6": 0.02, "H7": 0.02, "H8": 0.03, "H9": 0.02}, "work_function_eV": {"clean": 5.33, "with_it": 4.52}, "d_band_centre_of_the_bonded_atoms_when_clean_eV": -1.46, "moment_of_the_cell_μB": {"clean": 41.45, "with_it": 39.18}, "largest_move_of_a_slab_atom_Å": 0.15, "wavenumbers_cm-1": "920i 77 86 181 240 247 376 400 456 506 511 618 818 932 962 1031 1147 1228 1323 1336 1406 1414 1741 2911 2970 3002 3002", "structure_Å": "C1 0.00 0.00 1.17; C2 0.37 -1.03 2.08; H3 -0.25 -1.28 2.95; C4 1.52 -1.81 1.77; H5 2.72 -0.75 1.41; C6 1.98 -2.80 2.81; H7 2.29 -2.26 3.72; H8 1.16 -3.48 3.09; H9 2.83 -3.42 2.47; Ni(s) -0.06 -1.60 0.11; Ni(s) -1.30 0.67 0.11; Ni(s) 1.19 0.73 -0.01; Ni(s) 2.45 -1.53 0.13"}}, "run_times": ["a search for a fragment's poses with the learned potential PET-MAD (73 atoms): 550 s on 16 vCPUs (Intel Xeon).", "a search for a step's saddles with the learned potential PET-MAD (73 atoms): 816 s on 16 vCPUs (AMD EPYC).", "rev-vdW-DF2 search for a saddle and its ends in our DFT code, with the learned potential PET-MAD choosing the steps, 2 runs (73 atoms): 973 to 1,551 s each on 16 vCPUs (AMD EPYC, Intel Xeon).", "rev-vdW-DF2 relaxation of a slab in our DFT code (64 atoms): 78 s on 16 vCPUs (AMD EPYC).", "rev-vdW-DF2 single point on a slab in our DFT code, with a search for lower electronic states, 3 runs (64 to 73 atoms): 145 to 490 s each on 16 vCPUs (AMD EPYC, Intel Xeon).", "r²SCAN+rVV10 single point on a slab in our DFT code, with a search for lower electronic states, 2 runs (64 to 73 atoms): 550 to 694 s each on 16 vCPUs (Intel Xeon).", "optB88-vdW single point on a slab in our DFT code, with a search for lower electronic states, 2 runs (64 to 73 atoms): 158 to 496 s each on 16 vCPUs (AMD EPYC, Intel Xeon).", "RPBE single point on a slab in our DFT code, with a search for lower electronic states, 2 runs (64 to 73 atoms): 228 to 316 s each on 16 vCPUs (Intel Xeon).", "searches for saddles and their ends with a learned potential, and not DFT (73 atoms): 14 s on one shared H100.", "rev-vdW-DF2 force constants of an adsorbate by finite differences in our DFT code, 2 runs (73 atoms): 432 to 1,512 s each on 16 vCPUs (AMD EPYC, Intel Xeon)."]}